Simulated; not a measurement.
{"formula": "ScMoFe4", "space_group": "F-43m", "property": "Bader charges", "method": {"name": "r²SCAN, with Bader's analysis of the density", "program": "our DFT code", "known_error": "In our tests on over 100 crystals, our DFT code's and VASP's mean charges of an element differed by 0.01 e in the median, and by about 0.3 e at most, in perchlorates, where our DFT code's match a calculation with all the electrons."}, "notes": ["A Bader charge is not an oxidation state: in a salt it's usually smaller, and in an alloy it also counts how the atoms share the space.", "Our own script averages the atoms' charges, and gives any maximum of the density on a bond between two like atoms of a non-metal or metalloid to those atoms.", "Electrons between the atoms, as in an electride, count as an atom's unless the density has a maximum there.", "The remaining notes are on the crystal's structure and ground state.", "r²SCAN puts the magnetic metals Cr, Fe and Co too low in energy beside many of their compounds, so one that has been made can seem unstable, most of all where that element is among its competing phases.", "r²SCAN can give a metal moments that are too large, or that the real one lacks, and can choose the wrong order."], "structure": {"cell": {"a": 6.902}, "sites": [["Sc", "4a", 0, 0, 0], ["Mo", "4c", 0.25, 0.25, 0.25], ["Fe", "16e", 0.6248, 0.6248, 0.6248]], "relaxed_in": "r²SCAN", "starting_structure": "a calculated one from the Alexandria database"}, "values": {"mean_charges_e": {"Sc": 1.53, "Mo": 0.01, "Fe": -0.38}, "mean_basin_volumes_Å3": {"Sc": 10.0, "Mo": 18.3, "Fe": 13.5}}, "ground_state": {"method": "r²SCAN", "program": "our DFT code", "energy_above_hull_meV_per_atom": 149, "magnetic_order": "ferrimagnetic"}, "run_times": {"this_property": ["Our DFT code, r²SCAN single point with Bader charges (6 atoms, 10×10×10 k-mesh, spin-polarised): 43 s on 4 vCPUs (AMD EPYC)."]}}